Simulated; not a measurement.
{"formula": "SrLaPd2Sb2", "space_group": "P6_3/mmc", "property": "orbital make-up of the electronic states", "method": {"name": "r²SCAN+rVV10, with Löwdin's projections of the states", "program": "our DFT code", "known_error": "In our tests on 61 crystals, our DFT code and VASP agreed within 0.05 eV on a centre and 1 point on a share nine times in ten, but another choice of orbitals often changes a share by 10 to 60% of itself, and typically moves a centre by 0.1 eV, or by 0.3 for an early metal's d and 0.7 for a metal's p."}, "notes": ["Our DFT code projects the states on free atoms' orbitals, made orthogonal by Löwdin's method, and our own script averages over energy, so counts and shares are approximate.", "A shell's centre is the mean energy of the middle 80% of its filled states, over all its element's atoms, and its marks are the means around their 10% and 90% points. Its count includes its share of the bonds, so a formally empty shell has one too.", "Energies are from the Fermi level, and states are counted down to −12 eV, or −17 for La 5d, Sb 5s and Sb 5p. A shell may have gaps between its marks, so its centre is a mean and needn't be a level. Weight in a distant band can pull a mark far out, and the centre too.", "Densities of states are of both spins, and are converged to about 5%, except beside narrow peaks and in dips. Those at the Fermi level are averaged over about 0.1 eV, so beside a steep edge they take in its tail.", "The rest of the states lies in shells that aren't named, such as most elements' outer s, or in no orbital, as between the atoms. Most metals' empty p shells aren't projected on, so their neighbours' counts and shares take in part of that weight.", "The empty d shell of Sr is projected on for the shares, and not for the counts.", "The d shells of Sr and La are wide enough to take in part of the neighbours' states, so their weight in the filled states and at the Fermi level can be too high.", "The f shell of La is empty in the free atom, so its count is mixed in from other states, and its weight in the filled states and at the Fermi level depends much on the projection.", "These states are calculated without spin–orbit coupling, which would split Sb 5p."], "values": {"filled_shells": {"La 5d": {"electrons_per_atom": 2.0, "centre_eV": -2.28, "lower_mark_eV": null, "upper_mark_eV": -0.4}, "La 4f": {"electrons_per_atom": 0.2, "centre_eV": -1.42, "lower_mark_eV": -4.2, "upper_mark_eV": -0.2}, "Pd 4d": {"electrons_per_atom": 9.4, "centre_eV": -2.76, "lower_mark_eV": -4.0, "upper_mark_eV": -1.3}, "Sb 5s": {"electrons_per_atom": 1.6, "centre_eV": -9.35, "lower_mark_eV": -9.7, "upper_mark_eV": -5.9}, "Sb 5p": {"electrons_per_atom": 3.9, "centre_eV": -2.37, "lower_mark_eV": -4.3, "upper_mark_eV": -0.4}}, "states_at_the_fermi_level_per_eV_per_atom": 0.28, "mean_states_per_eV_per_atom_in_ranges_from_the_fermi_level": {"−1.5 to 0 eV": 0.76, "−0.3 to 0 eV": 0.6, "0 to 0.3 eV": 0.26, "0 to 1.5 eV": 0.28}, "shares_at_the_fermi_level_percent": {"Sb 5p": 41, "Pd 4d": 25, "La 5d": 16, "Sr 4d": 9, "La 4f": 3, "Sb 5s": 1, "the rest": 6}, "states_at_the_fermi_level_per_eV_per_atom_of_its_element": {"Sr 4d": 0.14, "La 5d": 0.27, "La 4f": 0.047, "Pd 4d": 0.21, "Sb 5s": 0.011, "Sb 5p": 0.34}}, "structure": {"cell": {"a": 4.558, "c": 17.401}, "sites": [["Sr", "2b", 0, 0, 0.25], ["La", "2a", 0, 0, 0], ["Pd", "4f", "1/3", "2/3", 0.123], ["Sb", "4f", "1/3", "2/3", 0.6187]], "relaxed_in": "r²SCAN+rVV10", "starting_structure": "a calculated one, made by putting other elements into a structure from the Materials Project or the Crystallography Open Database and relaxing it with the learned potential PET-OMat"}, "ground_state": {"method": "r²SCAN+rVV10", "program": "our DFT code", "energy_above_hull_meV_per_atom": 8, "magnetic_order": "none"}, "notes_on_the_results": {"notes": ["Part of La 5d lies far down, among the s bands, which pull its lower mark down to −7.1 eV, so that isn't given as a value.", "Within 1.5 eV of the Fermi level the density of states, per eV and atom and averaged over about 0.1 eV, is highest (1.17) at −0.70 eV. It stays above half of that from −2.88 to −0.18 eV, which reaches beyond those 1.5 eV. Within 1.5 eV of the Fermi level it is lowest (0.16) at +0.60 eV.", "The remaining notes are on the crystal's structure and ground state.", "The crystal lies 8 meV per atom above another structure of this formula, one built by analogy with a form of BaLaPd₂Sb₂, in space group P-3m1."]}, "run_times": {"this_property": ["Our DFT code, r²SCAN+rVV10 single point with density of states, 2 runs (12 atoms, 243 k-points, 1,156-point k-mesh for the density of states): 18 to 47 s each on 16 vCPUs.", "Of these, the runs added for the analysis of the shells (methods run: r²SCAN+rVV10) used 13 vCPU-minutes.", "Of these, the runs added for the analysis of the Fermi level (methods run: r²SCAN+rVV10) used 4.8 vCPU-minutes.", "A calculation may also rest on runs that weren't added for it."]}}